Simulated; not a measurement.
{"property": "binding of a point defect to a dislocation", "host": "GaP", "host_structure": "zinc-blende", "dislocation": "30° Shockley partial", "burgers_vector": "1/6⟨112⟩, 2.23 Å long", "line": "⟨110⟩", "glide_plane": "{111}", "core": "P core", "form": "glide set, with its core atoms paired along the line", "defect": "As in place of P", "series": ["Substitutes for P, and its vacancy, at the 30° Shockley partial (P core) in GaP, by defect", "As in place of P at the dislocations of GaP, by dislocation"], "definition": "The defect's energy in the perfect crystal less that at its best place found at the core, each over the same cell without it, so that a positive value means attraction. The defect is defined by the atoms added and removed, and may take any shape. The main value has the Fermi level at the middle of each method's own gap, and on each side the charge that HSE06 makes stable there, among those found. The cores' own bands keep their filling.", "cell": "A periodic cell of 576 atoms, 15.4 Å long along the line, has two straight dislocations of opposite sign, joined by a ribbon of intrinsic stacking fault. Each lies 19 Å from the nearest other, and the cell was strained to cancel its mean stress, except along the line. The two cores are chemically unlike, and can carry opposite charges, which shifts each one's electrostatic potential. One dislocation takes the defect.", "method": "Plane-wave PAW DFT in our DFT code, at 0 K, with no vibrations or spin–orbit coupling. Every run has a cutoff of 330 eV (the middle of its fade, and below the program's default for many elements) and Gaussian smearing of 0.01 eV. r²SCAN relaxed the structures, at its own lattice. The values in HSE06 and a dielectric-dependent r²SCAN hybrid (10.7% exact exchange, which is 1/ε∞ in r²SCAN) are single points on those. Each supercell's energy follows our DFT code's search for lower electronic states, magnetic ones included. The reference is a perfect supercell of 576 atoms with the same length along the line. Forces are under 0.02 eV/Å, at the k-point (¼, ¼, ¼). Charged cells have Kumagai and Oba's correction, with r²SCAN's static permittivity (a mean of 11.4), and the two cells are aligned by the potential at the atoms farthest from the cores. A charge counts only where our own test finds its carriers bound to the defect, and not spread through the cell or along a core. A carrier that only a hybrid's own relaxation would trap is missed.", "search": "At the core the learned potential PET-MAD made 62 relaxations, from unlike sites and from random leaps. At each charge of the main search another learned potential relaxed 41 starts. DFT relaxed 16 structures: the lowest of those and some sites picked for their strain or bonding, and at other charges its own lowest and some with a bond opened. The perfect crystal was searched likewise, with 3 in DFT.", "known_errors": "This kind of calculation missed its small check against measurements. In Si, r²SCAN binds neutral O 44% and neutral B 90% more strongly than measured, and neutral Au 53% more weakly, though measurements average over sites. A weaker check of sites, mostly against images of nitride alloys, passed with 9 of 10: in eight cases in GaN, AlN and diamond (four from one experiment) r²SCAN puts the solute on the observed side of the core, as its size alone would, and in GaN it picks the dislocation that gathers more Al, but not the one that gathers more Mg. Binding energies in other hosts, and the charge levels, are unchecked. In 15 repeats, a cell with 1.8 times the atoms changed r²SCAN's binding by 0.025 eV (3%) on average, and by up to 0.08 eV (20%) for a charged dopant in GaAs. In 5, a longer line changed it by 0.016 eV (1%) on average. In 29 random cases, two searches from different seeds, one twice as wide and neither with exchanges of atoms, gave main values within 0.05 eV in 25. For a vacancy and an interstitial in SiC they differed by 0.6 and 0.7 eV (19 and 66%). In 6 cases the energy at some charge differed by over 0.1 eV, so the other charges and the levels are less sure. On 67 bindings in 14 semiconductors, r²SCAN in VASP differed by 0.024 eV (2%) on average, and at most by 0.18 eV (43%), for Cu in InP. That leaves out five in which VASP ended in another spin state, and those in which it gave no value. In 58 tests of r²SCAN, PBEsol and RPBE on small cells, these settings gave forces within 0.5% of those at 600 eV with the default cores.", "charge": {"at_the_core": 0, "in_the_perfect_crystal": 0}, "binding_energy_eV": {"r²SCAN": 0.11, "HSE06": 0.11, "dielectric-dependent r²SCAN hybrid": 0.11}, "by_charge": {"+2": {"r²SCAN at the core": "changes the other dislocation's bonds, probably by passing carriers to it", "r²SCAN in the perfect crystal": "leaves holes in a band"}, "0": {"r²SCAN at the core": "4 Ga at 2.45–2.48 Å, 0.0 μB", "r²SCAN in the perfect crystal": "4 Ga at 2.42 Å, 0.0 μB", "binding_eV": {"r²SCAN": 0.11, "HSE06": 0.11}}, "−2": {"r²SCAN at the core": "4 Ga at 2.45–2.48 Å, 0.0 μB, but not stable while the clean core is neutral, so the core itself may hold these carriers", "r²SCAN in the perfect crystal": "leaves electrons in a band"}}, "charge_levels": {"about": "Transitions between the charges that count, in eV above the perfect crystal's valence edge, so with no shallow, hydrogen-like ones. HSE06 has only the charges that r²SCAN makes stable, or nearly so, in or near its gap, at the core or in the crystal. The core's are given only within the window in which the clean core stays neutral, as judged by the clean array's bands and by opening a bond to trap two carriers.", "r²SCAN": {"crystal's_gap": 1.85, "in_the_perfect_crystal": "none found", "window": [0.29, 1.0], "at_the_core": "none found", "binding_eV_with_the_Fermi_level_at_the_window's_ends": [0.11, 0.13]}, "HSE06": {"crystal's_gap": 2.23, "in_the_perfect_crystal": "none found", "window": [0.36, 1.34], "at_the_core": "none found", "binding_eV_with_the_Fermi_level_at_the_window's_ends": [0.11, 0.14]}}, "by_place": {"about": "r²SCAN's binding at each unlike place that it relaxed, with the charge 0 there and in the perfect crystal. It leaves out 2 where the defect didn't hold that charge or the other dislocation changed, which may be lower.", "columns": ["x from the core's middle (Å)", "y", "the clean site's volume (% over the crystal's)", "nearest atoms", "binding (eV)"], "rows": [[-1.9, 2.5, 6.4, "4 Ga at 2.45–2.48 Å", 0.11], [-3.2, -0.6, 4.7, "4 Ga at 2.45–2.46 Å", 0.09], [1.6, 2.5, 4.9, "4 Ga at 2.40–2.52 Å", 0.09], [-0.2, -0.8, 0.5, "1 P + 3 Ga at 2.39–2.51 Å", 0.04], [9.4, 8.8, 0.0, "4 Ga at 2.42–2.43 Å", 0.0, "between the dislocations"], [1.0, -3.9, -5.2, "4 Ga at 2.38–2.41 Å", -0.12]]}, "structures_in_r²SCAN": {"about": "Of the main states. Atoms are given in Å from the guest, with z along the line, and at the core y normal to {111}. The crystal's nearest neighbours are 2.36 Å apart. A Löwdin charge depends on its basis, and suits only a comparison of the two places.", "clean_core": {"period_ang": 7.71, "in_7.71_ang_of_line": {"rings_of_3_4_5_or_7_atoms": {"5": 3}, "atoms_without_their_four_usual_neighbours": {"P bonded to 3 Ga and 1 P": 2}}, "shortest_and_longest_bonds_ang": {"Ga–P": [2.31, 2.46], "P–P": [2.26, 2.26]}, "least_and_greatest_bond_angle_deg": [90, 126]}, "at_the_core": {"ang_from_the_core's_middle": 3.1, "side": "away from the extra half-plane (stretched)", "clean_site's_Voronoi_volume_percent_over_the_crystal's": 6.4, "clean_site's_neighbours": {"Ga": 4}, "nearest_atoms": "4 Ga at 2.45–2.48 Å", "ang_off_its_site": 0.01, "host_atoms_that_moved_over_0.3_bonds": 0, "Lowdin_charge_e": -0.08, "moment_added_to_the_cell_muB": 0.0, "atoms": ["As 0.00 0.00 0.00", "Ga -1.19 0.84 1.97", "Ga -0.30 -2.38 -0.52", "Ga -1.21 0.85 -1.97", "Ga 2.34 0.75 0.36", "P -1.33 -3.15 1.50", "P 3.49 -0.01 -1.52", "P -0.05 0.02 -3.85", "P -1.13 3.21 -1.83", "P -0.05 0.02 3.89", "P 2.28 3.14 0.32", "P -3.44 0.05 1.87", "P -1.12 3.20 2.03", "P -3.47 0.06 -1.99", "P 1.71 -3.33 -1.53", "P 3.46 -0.03 2.38", "Ga 2.25 0.75 -3.50", "P -1.61 -3.14 -2.33"]}, "in_the_perfect_crystal": {"nearest_atoms": "4 Ga at 2.42 Å", "ang_off_its_site": 0.0, "host_atoms_that_moved_over_0.3_bonds": 0, "Lowdin_charge_e": -0.06, "moment_added_to_the_cell_muB": 0.0, "relaxation_volume_from_the_cell's_pressure_ang3": 4.7, "atoms": ["As 0.00 0.00 0.00", "Ga -1.14 0.81 -1.98", "Ga -1.14 0.81 1.98", "Ga 0.00 -2.42 0.00", "Ga 2.29 0.81 0.00", "P 0.00 0.00 3.87", "P 0.00 0.00 -3.87", "P 1.12 -3.16 1.94", "P 3.36 0.00 1.94", "P 1.12 -3.16 -1.94", "P 2.24 3.16 0.00", "P -2.24 -3.16 0.00", "P -1.12 3.16 1.94", "P -1.12 3.16 -1.94", "P -3.36 0.00 -1.94", "P -3.36 0.00 1.94", "P 3.36 0.00 -1.94"]}}, "run_times": ["r²SCAN relaxation of the host alone in the dipole's cell, with a search for lower electronic states, in our DFT code (576 atoms): 46 s on one H200.", "a search of a defect's sites and shapes, with the learned potential PET-MAD, 2 runs (576 atoms): 167 to 169 s each on 16 vCPUs (AMD EPYC, Intel Xeon).", "r²SCAN relaxation of the defect in the dipole's cell, with a search for lower electronic states, in our DFT code, 16 runs (576 atoms): 44 to 73 s each on one H100.", "relaxations with a learned potential, and not DFT, 6 runs (576 atoms): 5 to 11 s each on one shared H100.", "r²SCAN relaxation of the host after the guest has left, in the dipole's cell, with a search for lower electronic states, in our DFT code, 2 runs (576 atoms): 66 to 70 s each on one H100.", "HSE06 single point of the defect in the dipole's cell, with a search for lower electronic states, in our DFT code, 2 runs (576 atoms): 109 to 113 s each on one H100.", "HSE06 single point of the host alone in the dipole's cell, with a search for lower electronic states, in our DFT code (576 atoms): 86 s on one H100.", "r²SCAN relaxation of carriers that the clean core traps, in the dipole's cell, with a search for lower electronic states, in our DFT code, 2 runs (576 atoms): 45 to 58 s each on one H200.", "HSE06 single point of carriers that the clean core traps, in the dipole's cell, with a search for lower electronic states, in our DFT code (576 atoms): 82 s on one H200.", "dielectric-dependent r²SCAN hybrid single point of the defect in the dipole's cell, with a search for lower electronic states, in our DFT code (576 atoms): 136 s on one H100.", "dielectric-dependent r²SCAN hybrid single point of the host alone in the dipole's cell, with a search for lower electronic states, in our DFT code (576 atoms): 116 s on one H200.", "r²SCAN relaxation of the host alone in the perfect supercell, with a search for lower electronic states, in our DFT code (576 atoms): 35 s on one H200.", "r²SCAN relaxation of the defect in the perfect supercell, with a search for lower electronic states, in our DFT code (576 atoms): 50 s on one H100.", "r²SCAN relaxation of the defect in the perfect supercell, with a search for lower electronic states, in our DFT code, 2 runs (576 atoms): 55 to 65 s each on one H200.", "HSE06 single point of the defect in the perfect supercell, with a search for lower electronic states, in our DFT code (576 atoms): 106 s on one H200.", "HSE06 single point of the host alone in the perfect supercell, with a search for lower electronic states, in our DFT code (576 atoms): 79 s on one H200.", "dielectric-dependent r²SCAN hybrid single point of the defect in the perfect supercell, with a search for lower electronic states, in our DFT code (576 atoms): 137 s on one H100.", "dielectric-dependent r²SCAN hybrid single point of the host alone in the perfect supercell, with a search for lower electronic states, in our DFT code (576 atoms): 112 s on one H200."]}